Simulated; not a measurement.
{"formula": "Ir2Ga9", "space_group": "Pc", "property": "Bader charges", "method": {"name": "r²SCAN, with Bader's analysis of the density", "program": "our DFT code", "known_error": "In our tests on over 100 crystals, our DFT code's and VASP's mean charges of an element differed by 0.01 e in the median, and by about 0.3 e at most, in perchlorates, where our DFT code's match a calculation with all the electrons."}, "notes": ["Sites are numbered by element in the order of the structure's list, and are given only where an element's atoms differ by 0.05 e or more.", "A Bader charge is not an oxidation state: in a salt it's usually smaller, and in an alloy it also counts how the atoms share the space.", "Our own script averages the atoms' charges, and gives any maximum of the density on a bond between two like atoms of a non-metal or metalloid to those atoms.", "Electrons between the atoms, as in an electride, count as an atom's unless the density has a maximum there.", "The values leave out spin–orbit coupling."], "structure": {"cell": {"a": 6.441, "b": 6.397, "c": 8.766, "beta": 93.6}, "sites": [["Ir", "2a", 0, 0.1157, 0], ["Ir", "2a", 0.482, 0.3791, 0.3361], ["Ga", "2a", 0.1462, 0.441, 0.1553], ["Ga", "2a", 0.1439, 0.2484, 0.4381], ["Ga", "2a", 0.3425, 0.2515, 0.8881], ["Ga", "2a", 0.3624, 0.9393, 0.6683], ["Ga", "2a", 0.551, 0.3734, 0.6226], ["Ga", "2a", 0.6304, 0.9729, 0.9621], ["Ga", "2a", 0.8041, 0.2252, 0.2279], ["Ga", "2a", 0.8244, 0.437, 0.8979], ["Ga", "2a", 0.9729, 0.1681, 0.7038]], "relaxed_in": "r²SCAN", "starting_structure": "a measured one from the Crystallography Open Database"}, "values": {"mean_charges_e": {"Ir": -1.37, "Ga": 0.3}, "charges_of_unlike_sites_e": {"Ga1": 0.27, "Ga2": 0.28, "Ga3": 0.3, "Ga4": 0.26, "Ga5": 0.34, "Ga6": 0.27, "Ga7": 0.37, "Ga8": 0.4, "Ga9": 0.23}, "mean_basin_volumes_Å3": {"Ir": 21.3, "Ga": 15.3}}, "ground_state": {"method": "r²SCAN", "program": "our DFT code", "energy_above_hull_meV_per_atom": 0, "magnetic_order": "none"}, "run_times": {"this_property": ["Our DFT code, r²SCAN single point with Bader charges (22 atoms, 280 k-points): 57 s on 16 vCPUs (AMD EPYC)."]}}